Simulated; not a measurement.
{"material": "amorphous HfAl₂O₅", "defect": "O vacancy", "method": "These results are calculated by density functional theory, in the hybrid HSE06 unless a key names another functional. The film is modelled by 6 periodic cells, with no surface, which were chosen from 8 for a low energy and a wide gap. First the learned potential PET-MAD-S 1.6 quenched them from the melt at about 70 K/ps, with springs to keep hot anions from pairing. r²SCAN then aged each by keeping whichever of over 100 local disturbances lowered it, and r²SCAN+rVV10 relaxed it to zero stress. Plain r²SCAN then relaxed its atoms once more. Each site is a random O atom of a cell. The film only relaxes about the defect, and isn't melted or annealed with it. The search can move the defect by a bond or more, and to another place at each charge. Our plane-wave PAW DFT code relaxed each charge at fixed volume and spin, first in r²SCAN (500 eV) from distorted starts and from the neighbouring charges' structures, and then in HSE06 (450 eV) from the best of those, at the k-point (¼, ¼, ¼), with Γ too for the band edges. Spin–orbit coupling and zero-point motion are left out. Charged cells have Kumagai and Oba's correction, and vertical levels that of Gake et al., both in our own code, with the film's dielectric constants from perturbation theory in r²SCAN, at Γ in one to three of its cells.", "known_error": "In our tests, mostly on vacancies, H and main-group guests in oxides and nitrides, a site's thermodynamic level in HSE06 moved by 0.05 eV in VASP at the same structures (root mean square), by 0.2 in a cell four times as large, and by 0.2 with 60% more starts, which moved a mean of six sites by 0.1. Most hardly moved, and a few by 1 eV or more. Those starts moved HSE06's vertical levels by 0.4 eV, and formation energies in both HSE06 and r²SCAN by 0.2, apart from two sites in Si₃N₄. Where we compared them, HSE06's gaps of such cells lay from about 1.5 eV under measured ones (SiO₂ and AlN) to about 1 over (Nb₂O₅), so whether a level near an edge is in a real film's gap isn't settled.", "check_against_measurements": "In HSE06, eleven vertical levels in amorphous oxides were 0.9 eV from measured absorption, photoemission and detrapping energies (root mean square), which misses our bar of 0.6, though an absorption also has the attraction that these leave out. The error in a change was 1.2 eV, against 2.1 for predicting none. HSE06's thermodynamic levels in two silicate glasses failed against redox potentials in melts: under 80% of pairs were in order, and changes were worse than predicting none. A melt compensates each charge and these cells don't, and the errors follow the defect's charge, by about 1 eV for each unit.", "definitions": "A level is the Fermi level at which two relaxed charges are equal in energy, whatever barrier lies between them. A vertical level keeps the atoms of its first charge, and has no attraction between electron and hole. Each method's edges are its own highest filled and lowest empty levels of the same cell with nothing added. They can be tail states, and they and the film's own traps can lie on the miscoordinated atoms that a fast quench leaves. U is the level at which a charge gains an electron less that at which it loses one. It is given only at sites where every carrier is on or beside the defect, so its mean needn't be the difference of the mean levels. A carrier counts as spread if under about half of it lies in a sphere of 15 atoms' volume. So small a cell can't hold a shallow, hydrogen-like state. A state with no unpaired electron is spin-restricted. Each method has its own state of each charge, which is the lowest that it found, except that one with a spread carrier has to be 0.7 eV lower to count, and one with a carrier trapped elsewhere 0.5 eV. Charges that weren't tried can be lower, as the film itself can trap further carriers. A bond is any contact within 0.45 Å of the covalent radii's sum that no third atom bridges at over 80°. Formation energies have the Fermi level at the method's own valence edge, and exchange atoms with O₂ molecules. They leave out what the glass itself gained, where undoing the defect shows a gain. That as first relaxed is of the vacancy where it was made, with no search. An atom's spin or share is that in its Voronoi cell.", "charges_tried": ["+2", "+1", "0", "−1", "−2"], "site": "9 of 12", "place_angstrom": [7.3, 4.57, 8.74], "bonds_of_the_O_that_was_there_in_r2scan": "Hf at 2.04, Hf at 2.06, Hf at 2.23 Å", "the_host_cells_atoms_by_number_of_bonds_in_r2scan": {"Al": {"4": 9, "5": 15, "6": 4}, "Hf": {"6": 4, "7": 8, "8": 2}, "O": {"2": 1, "3": 47, "4": 22}}, "structure_before_relaxing_made_from_the_r2scan_host": {"lattice_angstrom": [[10.481, 0.263, -0.038], [0.264, 10.59, -0.136], [-0.039, -0.135, 10.837]], "positions_angstrom": {"Al1": [2.54, 3.18, 4.39], "Al2": [7.61, 3.88, 3.61], "Al3": [4.09, 4.8, 6.17], "Al4": [2.14, 8.14, 10.09], "Al5": [4.67, 5.15, 3.28], "Al6": [9.76, 1.92, 10.57], "Al7": [1.59, 0.49, 8.94], "Al8": [3.72, 10.26, 3.5], "Al9": [9.7, 6.68, 6.04], "Al10": [6.31, 9.16, 2.06], "Al11": [3.95, 3.42, 10.56], "Al12": [9.69, 4.06, 1.84], "Al13": [10.24, 7.91, 8.89], "Al14": [7.59, 6.3, 1.47], "Al15": [4.96, 1.39, 8.42], "Al16": [0.6, 8.87, 3.81], "Al17": [2.54, 2.82, 7.79], "Al18": [7.03, 5.8, 5.54], "Al19": [2.71, 5.88, 8.88], "Al20": [3.35, 7.82, 2.44], "Al21": [9.65, 8.5, 0.91], "Al22": [8.26, 8.24, 3.76], "Al23": [1.1, 8.61, 6.72], "Al24": [0.82, 0.79, 4.53], "Al25": [1.73, 5.48, 1.15], "Al26": [1.81, 6.0, 4.28], "Al27": [3.59, 10.35, 6.35], "Al28": [10.05, 3.88, 5.13], "Hf29": [7.59, 8.49, 7.12], "Hf30": [4.67, 6.72, 10.85], "Hf31": [1.92, 1.95, 1.38], "Hf32": [9.55, 1.03, 7.12], "Hf33": [7.17, 3.52, 10.49], "Hf34": [4.58, 7.74, 7.24], "Hf35": [7.5, 0.05, 9.79], "Hf36": [8.48, 0.85, 2.29], "Hf37": [7.74, 6.49, 9.3], "Hf38": [5.11, 1.92, 2.23], "Hf39": [4.42, 10.18, 0.06], "Hf40": [10.28, 4.29, 8.42], "Hf41": [7.05, 3.12, 7.06], "Hf42": [6.4, 0.3, 5.38], "O43": [5.92, 7.19, 5.9], "O44": [7.96, 4.56, 1.71], "O45": [9.86, 8.2, 7.03], "O46": [2.31, 8.97, 3.36], "O47": [3.54, 5.99, 7.27], "O48": [9.78, 6.16, 9.02], "O49": [5.51, 3.45, 0.78], "O50": [1.46, 7.47, 8.39], "O51": [1.8, 4.37, 8.51], "O52": [10.19, 2.38, 1.48], "O53": [0.83, 7.2, 5.14], "O54": [5.82, 8.59, 0.39], "O55": [3.98, 3.45, 3.28], "O56": [5.61, 10.54, 9.31], "O57": [8.08, 6.46, 7.06], "O58": [5.83, 0.27, 1.38], "O59": [9.23, 0.88, 9.25], "O60": [10.29, 5.06, 6.48], "O61": [0.83, 10.07, 7.77], "O62": [8.57, 6.69, 4.64], "O63": [2.51, 3.87, 0.84], "O64": [0.13, 5.12, 1.5], "O65": [9.0, 2.91, 7.6], "O66": [8.76, 10.03, 0.68], "O67": [1.02, 1.2, 10.51], "O68": [7.99, 1.82, 0.42], "O69": [9.35, 3.62, 10.21], "O70": [10.23, 0.31, 3.19], "O71": [5.78, 4.56, 6.37], "O72": [2.15, 6.3, 10.61], "O73": [7.14, 7.6, 2.54], "O74": [0.38, 8.28, 10.57], "O75": [5.58, 1.7, 6.75], "O76": [7.02, 2.29, 3.01], "O77": [7.91, 10.47, 7.52], "O78": [7.94, 1.5, 5.73], "O79": [4.77, 8.89, 3.0], "O80": [2.9, 8.75, 6.54], "O81": [3.98, 2.82, 8.86], "O82": [4.47, 6.33, 1.99], "O83": [0.94, 2.09, 8.15], "O84": [2.09, 6.49, 2.61], "O85": [7.81, 9.14, 5.25], "O86": [3.59, 5.64, 4.64], "O87": [0.47, 9.8, 5.34], "O88": [3.74, 1.65, 11.16], "O89": [6.23, 7.64, 8.49], "O90": [0.09, 1.95, 5.62], "O91": [8.02, 4.15, 5.43], "O92": [2.73, 9.84, 9.73], "O93": [4.16, 5.06, 9.86], "O94": [9.83, 8.37, 2.75], "O95": [8.5, 8.55, 9.11], "O96": [3.12, 0.86, 7.83], "O97": [5.28, 9.72, 6.41], "O98": [4.96, 0.77, 4.01], "O99": [6.61, 2.11, 9.07], "O100": [3.21, 0.46, 2.07], "O101": [6.57, 5.88, 0.04], "O102": [3.09, 3.32, 6.12], "O103": [1.64, 2.03, 3.42], "O104": [3.3, 8.44, 0.77], "O105": [1.22, 4.37, 4.44], "O106": [2.6, 0.41, 5.05], "O107": [7.59, 10.04, 3.11], "O108": [8.67, 7.14, 0.4], "O109": [3.78, 7.56, 9.22], "O110": [6.33, 5.11, 3.8], "O111": [9.38, 3.67, 3.52]}}, "gap_in_hse06_ev": 5.73, "gap_in_r2scan_ev": 4.53, "levels": [{"charges": "+2/+1", "above_valence_edge_in_hse06_ev": 3.88, "below_conduction_edge_in_hse06_ev": 1.85, "above_valence_edge_in_r2scan_ev": 3.05}, {"charges": "+1/0", "above_valence_edge_in_hse06_ev": 4.62, "below_conduction_edge_in_hse06_ev": 1.11, "above_valence_edge_in_r2scan_ev": 3.8}, {"charges": "0/−1", "above_valence_edge_in_hse06_ev": 5.08, "below_conduction_edge_in_hse06_ev": 0.65, "above_valence_edge_in_r2scan_ev": 4.17}, {"charges": "−1/−2", "above_valence_edge_in_hse06_ev": 5.41, "below_conduction_edge_in_hse06_ev": 0.32, "above_valence_edge_in_r2scan_ev": 4.54}], "vertical_levels": [{"from_charge": "+2", "to_charge": "+1", "above_valence_edge_in_hse06_ev": 5.13, "below_conduction_edge_in_hse06_ev": 0.6}, {"from_charge": "+1", "to_charge": "+2", "above_valence_edge_in_hse06_ev": 2.56, "below_conduction_edge_in_hse06_ev": 3.17}, {"from_charge": "+1", "to_charge": "0", "above_valence_edge_in_hse06_ev": 5.6, "below_conduction_edge_in_hse06_ev": 0.13}, {"from_charge": "0", "to_charge": "+1", "above_valence_edge_in_hse06_ev": 3.41, "below_conduction_edge_in_hse06_ev": 2.32}, {"from_charge": "−1", "to_charge": "0", "above_valence_edge_in_hse06_ev": 3.9, "below_conduction_edge_in_hse06_ev": 1.83}, {"from_charge": "−1", "to_charge": "−2", "above_valence_edge_in_hse06_ev": 6.21, "below_conduction_edge_in_hse06_ev": -0.48, "notes_on_hse06": ["Here it lies within the conduction band."]}, {"from_charge": "−2", "to_charge": "−1", "above_valence_edge_in_hse06_ev": 4.55, "below_conduction_edge_in_hse06_ev": 1.18}], "u_by_charge_in_hse06_ev": {"+1": 0.74, "0": 0.46, "−1": 0.33}, "neutral_formation_energy_as_first_relaxed_in_hse06_ev": 6.26, "neutral_formation_energy_as_first_relaxed_in_r2scan_ev": 6.54, "states_in_hse06": [{"charge": "+2", "unpaired_electrons": 0, "lowest_of_the_charges_tried_at_fermi_levels": "below 3.88 eV", "formation_energy_in_hse06_ev": -2.38, "formation_energy_in_r2scan_ev": -0.45, "correction_included_in_hse06_ev": 0.37, "O_atoms_that_moved_over_1.2_angstrom_and_may_have_moved_the_defect": 1, "unpaired_electrons_tried_in_either_method": [0], "starts": {"HSE06": 1, "r²SCAN": 7}, "largest_force_ev_per_angstrom": 0.029, "relaxed_positions_of_atoms_that_moved_over_0.15_angstrom": {"Al9": [9.99, 6.73, 5.85], "Al14": [7.53, 6.27, 1.63], "Al18": [6.94, 5.73, 5.31], "Hf29": [7.74, 8.54, 7.11], "Hf37": [7.73, 6.63, 9.59], "O43": [6.22, 7.16, 6.06], "O45": [9.8, 8.04, 7.03], "O57": [7.38, 4.76, 8.76], "O62": [8.52, 6.79, 4.88], "O85": [7.88, 9.28, 5.29], "O89": [6.39, 7.62, 8.45], "O99": [6.55, 2.26, 9.02], "O108": [8.64, 7.17, 0.59]}}, {"charge": "+1", "unpaired_electrons": 1, "carriers": "on or beside the defect", "lowest_of_the_charges_tried_at_fermi_levels": "above 3.88 eV and below 4.62 eV", "formation_energy_in_hse06_ev": 1.49, "formation_energy_in_r2scan_ev": 2.6, "correction_included_in_hse06_ev": 0.07, "O_atoms_that_moved_over_1.2_angstrom_and_may_have_moved_the_defect": 1, "atoms_with_most_spin": [{"atom": "Hf29", "spin": 0.34, "from_where_the_vacancy_was_made_angstrom": 4.2, "bonds": "O at 2.00, O at 2.06, O at 2.12, O at 2.18, O at 2.25, O at 2.27, O at 2.77 Å"}, {"atom": "Hf37", "spin": 0.24, "from_where_the_vacancy_was_made_angstrom": 2.2, "bonds": "O at 2.06, O at 2.06, O at 2.07, O at 2.12, O at 2.13, O at 2.18 Å"}], "unpaired_electrons_tried_in_either_method": [1], "starts": {"HSE06": 1, "r²SCAN": 19}, "largest_force_ev_per_angstrom": 0.031, "relaxed_positions_of_atoms_that_moved_over_0.15_angstrom": {"Al9": [9.97, 6.72, 5.88], "Al18": [6.94, 5.72, 5.36], "Hf29": [7.73, 8.41, 7.06], "Hf37": [7.75, 6.6, 9.42], "O43": [6.14, 7.15, 6.04], "O57": [7.38, 4.7, 8.7], "O62": [8.49, 6.82, 4.93], "O99": [6.55, 2.25, 9.01]}}, {"charge": "0", "unpaired_electrons": 0, "carriers": "on or beside the defect", "lowest_of_the_charges_tried_at_fermi_levels": "above 4.62 eV and below 5.08 eV", "formation_energy_in_hse06_ev": 6.11, "formation_energy_in_r2scan_ev": 6.4, "O_atoms_that_moved_over_1.2_angstrom_and_may_have_moved_the_defect": 1, "other_minima": [{"uncorrected_energy_over_this_in_hse06_ev": 0.15, "unpaired_electrons": 0}, {"uncorrected_energy_over_this_in_hse06_ev": 0.38, "unpaired_electrons": 2}], "unpaired_electrons_tried_in_either_method": [0, 2], "starts": {"HSE06": 3, "r²SCAN": 26}, "largest_force_ev_per_angstrom": 0.025, "relaxed_positions_of_atoms_that_moved_over_0.15_angstrom": {"O43": [6.06, 7.17, 5.98], "O57": [7.37, 4.62, 8.71], "O62": [8.52, 6.78, 4.81]}}, {"charge": "−1", "unpaired_electrons": 1, "carriers": "on or beside the defect", "lowest_of_the_charges_tried_at_fermi_levels": "above 5.08 eV and below 5.41 eV", "formation_energy_in_hse06_ev": 11.19, "formation_energy_in_r2scan_ev": 10.57, "correction_included_in_hse06_ev": 0.2, "O_atoms_that_moved_over_1.2_angstrom_and_may_have_moved_the_defect": 2, "atoms_with_most_spin": [{"atom": "Hf29", "spin": 0.31, "from_where_the_vacancy_was_made_angstrom": 4.3, "bonds": "O at 2.02, O at 2.06, O at 2.10, O at 2.18, O at 2.18 Å"}, {"atom": "Hf35", "spin": 0.27, "from_where_the_vacancy_was_made_angstrom": 4.5, "bonds": "O at 2.01, O at 2.14, O at 2.21, O at 2.22, O at 2.23, O at 2.26 Å"}, {"atom": "Hf37", "spin": 0.16, "from_where_the_vacancy_was_made_angstrom": 2.0, "bonds": "O at 2.05, O at 2.06, O at 2.09, O at 2.18, O at 2.21, O at 2.24 Å"}], "unpaired_electrons_tried_in_either_method": [1], "starts": {"HSE06": 1, "r²SCAN": 27}, "largest_force_ev_per_angstrom": 0.011, "relaxed_positions_of_atoms_that_moved_over_0.15_angstrom": {"Hf29": [7.8, 8.56, 7.38], "Hf35": [7.48, 0.2, 9.82], "O43": [5.71, 7.0, 5.8], "O57": [7.28, 4.51, 8.7], "O95": [8.04, 6.43, 6.99]}}, {"charge": "−2", "unpaired_electrons": 0, "carriers": "on or beside the defect", "lowest_of_the_charges_tried_at_fermi_levels": "above 5.41 eV", "formation_energy_in_hse06_ev": 16.6, "formation_energy_in_r2scan_ev": 15.12, "correction_included_in_hse06_ev": 0.66, "O_atoms_that_moved_over_1.2_angstrom_and_may_have_moved_the_defect": 2, "unpaired_electrons_tried_in_either_method": [0], "starts": {"HSE06": 1, "r²SCAN": 26}, "largest_force_ev_per_angstrom": 0.016, "relaxed_positions_of_atoms_that_moved_over_0.15_angstrom": {"Al16": [0.68, 8.57, 3.93], "Hf29": [7.86, 8.53, 7.5], "Hf37": [7.87, 6.37, 9.21], "Hf42": [6.43, 0.18, 5.47], "O43": [5.66, 6.96, 5.77], "O52": [10.39, 2.65, 1.39], "O53": [0.8, 7.08, 5.01], "O57": [7.18, 4.48, 8.65], "O64": [0.11, 5.27, 1.53], "O68": [8.1, 1.91, 0.5], "O70": [10.08, 0.54, 3.15], "O85": [7.79, 9.02, 5.4], "O95": [8.03, 6.38, 6.97]}}]}